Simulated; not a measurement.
{"formula": "SrRhGa2", "space_group": "Cmcm", "property": "plasma frequency and Fermi velocity", "method": {"name": "r²SCAN", "program": "The DFT code and BoltzTraP2 26.3.1", "known_error": "In our tests on 28 metals, its plasma frequencies missed the measured ones by 13% in the median and were mostly too high, most of all in the magnets Fe and FeSn, at 1.7 and 2.6 times the measured."}, "notes": ["BoltzTraP2 interpolated the bands from 505 irreducible k-points. The sums over the Fermi surface are at 300 K, without spin–orbit coupling. The plasma frequency is Drude's, unscreened. All electrons are taken to have one mean free path λ, which isn't calculated. Correlations that make electrons heavier are left out."], "structure": {"cell": {"a": 4.167, "b": 11.215, "c": 7.275}, "sites": [["Sr", "4c", 0, 0.0529, 0.25], ["Rh", "4c", 0, 0.7832, 0.25], ["Ga", "8f", 0, 0.3255, 0.0581]], "relaxed_in": "r²SCAN", "starting_structure": "a calculated one from the Alexandria database"}, "values": {"plasma_frequency_eV": 4.72, "rms_fermi_velocity_1e5_m_per_s": 6.31, "resistivity_times_mean_free_path_1e-16_ohm_m2": 14.9, "lowest_plasma_frequency_eV": 3.18, "highest_plasma_frequency_eV": 5.45, "resistivity_times_mean_free_path_along_best_axis_1e-16_ohm_m2": 11.5, "resistivity_times_mean_free_path_along_worst_axis_1e-16_ohm_m2": 25.4}, "ground_state": {"method": "r²SCAN", "program": "dft", "energy_above_hull_meV_per_atom": 56, "magnetic_order": "none"}, "notes_on_the_results": {"notes": ["The plasma frequency is 5.45 eV along a, 5.19 along c and 3.18 along b, with a root mean square of 4.72. On their own k-mesh, these sums have 0.45 states per eV and atom at the Fermi level.", "The resistivity times λ is 11.5 × 10⁻¹⁶ Ω m² along a, 13.2 along c and 25.4 along b, with a harmonic mean of 14.9."]}, "run_times": {"this_property": ["r²SCAN single point with band energies (8 atoms, 300 k-points, bands at 102 k-points): 17 s on 4 vCPUs (AMD EPYC).", "r²SCAN single point with band energies, 4 runs (8 atoms, 300 k-points): from 11 s (bands at 228 k-points) to 16 s (bands at 320 k-points) on 16 vCPUs (AMD EPYC), summing to 56 s.", "BoltzTraP2, band interpolation and Boltzmann transport, 3 runs (8 atoms, 6 bands): from 4 s (102 irreducible k-points) to 8 s (505 irreducible k-points) on 4 vCPUs (Intel Xeon), summing to 18 s.", "Together these used 17 vCPU-minutes."]}}